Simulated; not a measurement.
{"formula": "ScNbB4", "space_group": "Immm", "property": "phonon-limited electrical resistivity", "method": {"name": "Harmonic phonons and their coupling to the electrons by linear response in r²SCAN, without spin–orbit coupling, and then the Boltzmann equation, whose result our own script scales to the converged plasma energy", "program": "dft", "known_error": "In our tests it gave 0.35 to 1.6 times the measured resistivities of 37 compounds, and typically 0.85 times."}, "notes": ["The mesh of phonons stands for a supercell 12 Å wide. The electrons' smearing of 0.4 eV, with which the phonons were calculated, can hide a weak charge-density wave. For the sums over the Fermi surface, the phonons and their coupling were interpolated onto a much denser mesh.", "The resistivity that is given without an axis is the inverse of the conductivity's mean over directions, the mean free path is a mean too, and the plasma energy a root mean square.", "The mean free path isn't scaled to the converged plasma energy, and its convergence with the mesh for the Fermi surface wasn't checked. With an eighth of the points on the mesh for the Fermi surface, the resistivity comes out within 1%, and the wire's differs by under 1%. The full mesh's density of states is within 3% of the converged one. The phonons' own mesh wasn't refined.", "In our tests on 20 superconductors, λ in r²SCAN was typically 1.5 times the value inferred from experiment."], "structure": {"cell": {"a": 3.1, "b": 5.367, "c": 6.822}, "sites": [["Sc", "2a", 0, 0, 0], ["Nb", "2c", 0.5, 0.5, 0], ["B", "8l", 0, 0.3347, 0.2512]], "relaxed_in": "r²SCAN", "starting_structure": "a calculated one, made by putting other elements into a structure from the Materials Project or the Crystallography Open Database and relaxing it with the learned potential PET-OMat"}, "values": {"resistivity_300K_microohm_cm": 8.0, "resistivity_by_axis_300K_microohm_cm": {"a": 8.0, "b": 7.6, "c": 8.4}, "resistivity_rise_300K_percent_per_K": 0.51, "resistivity_77K_microohm_cm": 0.41, "resistivity_of_8nm_wire_along_best_of_three_axes_300K_microohm_cm": 30, "current_weighted_mean_free_path_300K_nm": 28, "drude_lifetime_300K_fs": 34, "electronic_thermal_conductivity_by_wiedemann_franz_300K_W_per_m_K": 92, "plasma_energy_eV": 4.2, "plasma_energy_by_axis_eV": {"a": 4.2, "b": 4.3, "c": 4.2}, "root_mean_square_fermi_speed_1e6_m_per_s": 0.71, "states_of_both_spins_at_fermi_level_per_eV_per_atom": 0.13, "electron_phonon_coupling_lambda": 0.17, "transport_electron_phonon_coupling": 0.18, "phonon_energy_below_which_half_of_the_transport_coupling_lies_meV": 39, "phonon_energy_below_which_half_of_the_resistivity_at_77K_lies_meV": 27}, "ground_state": {"method": "r²SCAN", "program": "dft", "energy_above_hull_meV_per_atom": 16, "magnetic_order": "none"}, "notes_on_the_results": {"notes": ["In μΩ cm, the resistivity is 1207 times the transport coupling, λ_tr, over the square of the plasma energy in eV, times 0.72 for how fully 300 K excites the phonons, and times 0.93 for the rest: the current favours the states that scatter least, and the bands change within kT of the Fermi level. The rise with temperature and the value at 77 K are by Ziman's formula, which at 77 K lay 10 to 80% above the full Boltzmann equation in our tests.", "The wire is a square one along a, the best of three directions at right angles, whose walls scatter every electron diffusely. Wires in other directions may differ: in our two tests on cubic metals, they gave up to 7% more in NiAl, and about twice as much in ReO₃.", "The remaining notes are on the crystal's structure and ground state.", "The crystal lies 16 meV per atom above another structure of this formula, one from our own calculations in space group P6/mmm."]}, "run_times": {"this_property": ["r²SCAN single point, 2 runs (6 atoms): 7 s (192 k-points) and 19 s (1,728 k-points) on 4 vCPUs (Intel Xeon).", "r²SCAN relaxation (6 atoms, 720 k-points, 3 steps): 16 s on 4 vCPUs (Intel Xeon).", "r²SCAN DFPT electron–phonon coupling with its ground state, Boltzmann resistivity and Eliashberg equations (6 atoms, 864 k-points, 32-point q-mesh, 10,976-point fine k- and q-mesh): 12 min on 60 vCPUs (Intel Xeon).", "Together these used 12 vCPU-hours."]}}